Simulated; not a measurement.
{"material": "amorphous SiO₂/largely crystalline HfO₂ with an oxide layer of 75% Nb and 25% B", "family": "dipole layers between amorphous silica and largely crystalline hafnia", "design": {"dopant": "Nb", "codopant": "B", "share": 25}, "added_cations_1e14_per_cm2": {"B": 1.81, "Nb": 5.44}, "method": "Learned potentials made this structure. NEP89 quenched the two films, and PET-MAD relaxed them, and then, with every mass set to 25 u, melted the middle of the stack at 5000 K, held it at 3200 K for 4.5 ps, cooled it to 1400 K in 9 ps and then to 100 K, and relaxed it. r²SCAN at 500 eV (PAW, Γ point, dipole correction) then relaxed it for up to 12 steps, towards 0.12 eV/Å. Atoms tagged 0 stayed where the potentials put them, and those tagged 2 moved as one body. The undoped stacks' and crystalline oxides' values were calculated beforehand in the DFT code, with the same PAW files. A threshold shift is the vacuum step of a blank, which is the same stack with a layer of HfO₂, less this stack's.", "check_against_measurements": "This method missed its check: for six elements, differences between mean shifts were 0.32 V off, where 0.25 was allowed and predicting no change gives 0.44. That supports a large change's direction, and not its size. The other quantities are unchecked. No measured shift was compared for B. No measured shift was compared for Nb.", "limits": "There is no silicon channel, gate metal or fixed charge, and the layer was put at the interface by hand. The potentials have no explicit long-range electrostatics. PET-MAD's energies favour large dipoles more than r²SCAN's do, so it probably exaggerates differences between layers. The slab's free faces can set its gap. The melt's height is fixed by an assumed volume for each oxide, which the added thickness mostly repeats.", "note": "This is one small glass. Its step scatters from glass to glass by 0.6 to 1.2 V, depending on the layer, so only the mean of many is a prediction. A state's shares are as the DFT code divides it among the atoms, and another division would give other shares.", "zero_of_the_shifts": "The blank only adds HfO₂ to HfO₂, which should shift nothing, yet its vacuum step lies 0.26 ± 0.05 V from that of the stack with no layer, for an unknown cause. So the zero of these shifts is unsure by about that much, and those from the blank were mostly more negative than the measured ones. This layer's mean shift is negative from the blank and positive from the stack with no layer, so the calculation doesn't show which way it moves a threshold.", "threshold_shift_of_all_cells_V": {"mean": -0.247, "standard_error": 0.063, "cells": 122, "mean_from_the_stack_with_no_layer": 0.011}, "r2SCAN": {"vacuum_step_hafnia_less_silica_eV": -1.214, "slab_gap_eV": 3.268, "highest_filled_state_shares": {"O": 0.95, "Si": 0.0, "Hf": 0.05, "Nb": 0.0, "B": 0.0}, "lowest_empty_state_shares": {"O": 0.33, "Si": 0.0, "Hf": 0.03, "Nb": 0.63, "B": 0.01}, "threshold_shift_V": -0.168, "largest_force_left_eV_per_angstrom": 0.077, "dopants": {"B": {"effective_coordination_number": 2.98, "oxygen_bond_angstrom": 1.376, "share_of_its_oxygens_on_Si": 0.17, "share_of_its_oxygens_on_Hf": 0.33}, "Nb": {"effective_coordination_number": 4.76, "oxygen_bond_angstrom": 1.926, "share_of_its_oxygens_on_Si": 0.2, "share_of_its_oxygens_on_Hf": 0.52}}, "Si_O_Si_bridges": 45, "oxygens_on_one_Si": 6, "O_O_bonds": 0}, "structure_from_the_learned_potentials": {"cell_angstrom": [10.5, 10.5, 30.0], "elements": "O O O O O O O O Si O Si O O O Si O Si O O Si O Si O O Si Si Si O O O Si O O O Si O Si O O O Si O O O O O O O O Si Si Si Si O Si O O O O Si O O Si O Si O Si O O O Si Si Hf O O Hf Hf O O O O Hf O O O O O Hf O Hf O O O O Hf O O Hf O Hf O Hf O O O O O O Hf O O O O Hf Hf Hf O Hf O O Hf O O O Hf O Hf O O O Hf Hf O O Hf O Hf O O O Hf O Hf O O Nb Nb Nb O O O O O O O B O O O O Nb O Nb B O O Nb O O O", "tags": "00101010110110110010100000011110010101010110100010100010111100111010101121212222121221211112112121121212221122221211212211212212212211211112121111111111111111111111111111", "positions_angstrom": [[5.346, 7.885, 5.781], [6.791, 5.822, 6.182], [6.647, 8.25, 9.895], [0.037, 2.566, 6.997], [6.329, 6.683, 11.911], [3.437, 4.273, 8.416], [8.317, 5.038, 12.414], [1.665, 0.792, 6.029], [1.684, 5.498, 12.841], [2.294, 9.033, 11.659], [1.586, 2.216, 6.791], [7.154, 4.937, 10.102], [0.004, 10.193, 11.804], [2.336, 8.826, 7.528], [7.208, 0.849, 9.747], [1.672, 3.224, 10.209], [7.77, 0.373, 6.63], [4.191, 5.452, 6.158], [6.721, 2.308, 10.391], [1.474, 7.513, 8.004], [3.783, 0.728, 15.248], [8.383, 5.905, 6.451], [7.542, 0.557, 8.226], [5.347, 9.317, 7.978], [9.937, 8.491, 6.241], [5.214, 8.133, 9.092], [2.143, 9.734, 6.166], [1.668, 3.89, 12.634], [3.904, 6.469, 16.402], [4.068, 8.014, 10.194], [9.407, 0.875, 11.802], [5.153, 6.782, 8.177], [8.458, 3.424, 8.317], [2.06, 1.267, 12.074], [2.932, 2.97, 9.231], [5.727, 5.385, 14.559], [5.375, 6.476, 6.58], [7.341, 9.048, 12.448], [8.534, 5.994, 8.076], [2.692, 6.388, 11.894], [9.028, 3.075, 6.819], [5.759, 0.191, 10.239], [9.762, 5.033, 10.216], [8.937, 9.77, 6.331], [0.227, 6.112, 12.505], [9.098, 7.178, 5.705], [3.725, 9.862, 5.726], [1.899, 6.135, 7.224], [8.569, 0.49, 10.495], [8.52, 4.809, 9.187], [7.269, 7.883, 11.338], [2.922, 4.879, 6.985], [5.168, 9.394, 6.349], [10.449, 7.977, 7.696], [8.007, 9.822, 13.709], [0.84, 8.941, 5.462], [8.787, 7.305, 11.157], [10.179, 2.306, 11.739], [8.473, 0.788, 13.13], [1.27, 2.658, 11.667], [6.382, 10.398, 5.916], [2.355, 1.893, 8.178], [2.644, 7.672, 10.858], [4.088, 2.366, 10.164], [5.302, 1.63, 10.893], [8.192, 1.866, 6.122], [1.504, 10.234, 12.383], [2.261, 3.598, 6.194], [1.646, 7.326, 9.615], [8.988, 4.465, 5.967], [9.446, 5.882, 11.585], [6.861, 5.168, 11.69], [3.883, 2.411, 24.112], [6.757, 7.556, 16.231], [2.594, 4.164, 24.482], [3.788, 0.741, 17.314], [1.218, 4.163, 23.013], [0.096, 9.414, 22.716], [7.876, 5.906, 22.522], [7.87, 9.408, 22.521], [6.814, 0.67, 20.932], [3.88, 9.411, 24.113], [2.233, 6.971, 18.164], [5.349, 5.912, 22.715], [5.034, 7.661, 24.534], [6.365, 4.517, 20.716], [2.622, 9.412, 22.53], [5.362, 3.802, 19.177], [9.1, 0.222, 19.957], [9.851, 4.317, 18.326], [5.433, 6.619, 18.386], [7.84, 7.66, 24.474], [0.886, 0.309, 16.528], [3.534, 4.56, 19.531], [1.217, 7.664, 23.014], [9.733, 8.832, 17.065], [2.589, 0.662, 24.484], [2.205, 9.344, 20.362], [0.484, 5.725, 19.356], [3.886, 5.911, 24.11], [7.076, 2.554, 18.872], [6.469, 4.163, 23.008], [8.554, 5.968, 18.475], [10.28, 7.664, 24.538], [5.036, 4.162, 24.535], [2.592, 7.664, 24.486], [3.683, 2.809, 16.873], [1.49, 4.07, 20.955], [9.128, 9.411, 24.105], [2.626, 5.915, 22.529], [0.098, 2.414, 22.716], [5.344, 9.414, 22.718], [6.09, 4.304, 17.243], [9.13, 2.413, 24.106], [7.366, 2.442, 16.85], [10.049, 0.337, 18.113], [5.032, 0.663, 24.537], [2.604, 2.497, 20.353], [7.839, 0.664, 24.47], [10.279, 0.662, 24.534], [10.223, 7.489, 18.592], [3.363, 9.812, 18.76], [7.842, 4.165, 24.483], [6.634, 7.595, 20.918], [6.462, 0.663, 23.005], [7.872, 2.42, 22.522], [7.636, 9.345, 20.43], [0.101, 5.914, 22.721], [10.283, 4.161, 24.536], [1.677, 0.747, 20.854], [1.215, 0.663, 23.012], [9.13, 5.91, 24.108], [9.054, 7.8, 20.185], [8.934, 4.132, 20.263], [6.464, 7.663, 23.004], [1.27, 7.652, 20.945], [2.228, 5.908, 20.317], [4.436, 2.118, 19.708], [6.389, 2.333, 15.022], [2.624, 2.409, 22.53], [7.878, 5.988, 20.373], [5.346, 2.414, 22.717], [8.324, 2.118, 20.346], [2.109, 2.055, 18.35], [5.75, 0.864, 17.221], [1.798, 6.054, 16.28], [5.748, 6.03, 16.39], [0.392, 9.336, 15.464], [7.074, 9.129, 18.495], [4.731, 9.12, 16.892], [8.858, 3.639, 16.715], [9.328, 9.115, 14.342], [9.884, 2.274, 18.815], [1.433, 9.99, 13.963], [3.658, 7.688, 20.106], [5.214, 4.495, 13.674], [1.955, 5.637, 14.439], [5.048, 1.388, 12.478], [0.679, 9.331, 19.041], [4.156, 3.675, 14.05], [6.633, 9.604, 16.78], [1.573, 7.944, 15.772], [4.0, 7.8, 18.24], [2.472, 3.072, 17.436], [1.652, 4.146, 17.199], [0.071, 6.086, 16.852], [4.794, 1.914, 14.273], [8.291, 0.604, 17.013], [5.734, 4.25, 12.419], [6.901, 9.984, 14.878]]}, "structure_after_r2SCAN": {"cell_angstrom": [10.5, 10.5, 30.0], "elements": "O O O O O O O O Si O Si O O O Si O Si O O Si O Si O O Si Si Si O O O Si O O O Si O Si O O O Si O O O O O O O O Si Si Si Si O Si O O O O Si O O Si O Si O Si O O O Si Si Hf O O Hf Hf O O O O Hf O O O O O Hf O Hf O O O O Hf O O Hf O Hf O Hf O O O O O O Hf O O O O Hf Hf Hf O Hf O O Hf O O O Hf O Hf O O O Hf Hf O O Hf O Hf O O O Hf O Hf O O Nb Nb Nb O O O O O O O B O O O O Nb O Nb B O O Nb O O O", "tags": "00101010110110110010100000011110010101010110100010100010111100111010101121212222121221211112112121121212221122221211212211212212212211211112121111111111111111111111111111", "positions_angstrom": [[5.346, 7.885, 5.781], [6.791, 5.822, 6.182], [6.664, 8.244, 9.86], [0.037, 2.566, 6.997], [6.356, 6.707, 11.892], [3.437, 4.273, 8.416], [8.327, 5.056, 12.399], [1.665, 0.792, 6.029], [1.712, 5.541, 12.822], [2.308, 9.068, 11.616], [1.586, 2.216, 6.791], [7.156, 4.94, 10.09], [0.034, 10.245, 11.746], [2.336, 8.826, 7.528], [7.215, 0.877, 9.745], [1.695, 3.264, 10.218], [7.77, 0.373, 6.63], [4.191, 5.452, 6.158], [6.706, 2.324, 10.396], [1.474, 7.513, 8.004], [3.766, 1.024, 15.423], [8.383, 5.905, 6.451], [7.542, 0.557, 8.226], [5.347, 9.317, 7.978], [9.937, 8.491, 6.241], [5.214, 8.133, 9.092], [2.143, 9.734, 6.166], [1.705, 3.928, 12.65], [4.046, 6.646, 16.33], [4.08, 8.028, 10.193], [9.447, 0.932, 11.759], [5.153, 6.782, 8.177], [8.458, 3.424, 8.317], [2.083, 1.304, 12.069], [2.932, 2.97, 9.231], [5.785, 5.465, 14.486], [5.375, 6.476, 6.58], [7.368, 9.093, 12.376], [8.534, 5.994, 8.076], [2.714, 6.41, 11.862], [9.028, 3.075, 6.819], [5.789, 0.185, 10.254], [9.77, 5.031, 10.204], [8.937, 9.77, 6.331], [0.246, 6.126, 12.479], [9.098, 7.178, 5.705], [3.725, 9.862, 5.726], [1.899, 6.135, 7.224], [8.611, 0.57, 10.447], [8.52, 4.809, 9.187], [7.293, 7.898, 11.301], [2.922, 4.879, 6.985], [5.168, 9.394, 6.349], [10.449, 7.977, 7.696], [8.033, 9.869, 13.632], [0.84, 8.941, 5.462], [8.809, 7.313, 11.134], [10.213, 2.364, 11.731], [8.509, 0.833, 13.076], [1.304, 2.7, 11.678], [6.382, 10.398, 5.916], [2.355, 1.893, 8.178], [2.651, 7.695, 10.842], [4.091, 2.333, 10.132], [5.297, 1.619, 10.894], [8.192, 1.866, 6.122], [1.525, 10.268, 12.348], [2.261, 3.598, 6.194], [1.651, 7.335, 9.609], [8.988, 4.465, 5.967], [9.461, 5.891, 11.568], [6.872, 5.188, 11.674], [3.802, 2.495, 23.967], [6.841, 7.678, 16.134], [2.513, 4.248, 24.337], [3.974, 0.921, 17.522], [1.136, 4.247, 22.867], [0.014, 9.497, 22.571], [7.794, 5.99, 22.377], [7.788, 9.492, 22.376], [6.757, 0.766, 20.789], [3.799, 9.495, 23.968], [2.406, 6.95, 18.128], [5.267, 5.996, 22.569], [4.953, 7.745, 24.388], [6.274, 4.542, 20.522], [2.54, 9.495, 22.385], [5.315, 3.775, 18.914], [9.073, 0.313, 19.864], [9.837, 4.426, 18.292], [5.548, 6.661, 18.353], [7.758, 7.744, 24.329], [0.744, 0.453, 16.365], [3.558, 4.505, 19.596], [1.136, 7.748, 22.869], [9.695, 8.911, 16.999], [2.508, 0.745, 24.339], [2.196, 9.41, 20.252], [0.502, 5.841, 19.21], [3.804, 5.995, 23.965], [7.09, 2.629, 18.732], [6.388, 4.247, 22.862], [8.544, 6.077, 18.357], [10.199, 7.748, 24.392], [4.955, 4.246, 24.39], [2.51, 7.748, 24.34], [3.948, 3.125, 17.124], [1.406, 4.133, 20.794], [9.047, 9.495, 23.96], [2.544, 5.999, 22.384], [0.017, 2.498, 22.571], [5.263, 9.497, 22.572], [6.251, 4.422, 17.115], [9.049, 2.496, 23.961], [7.468, 2.548, 16.704], [10.08, 0.484, 18.052], [4.95, 0.746, 24.392], [2.569, 2.582, 20.241], [7.757, 0.748, 24.325], [10.197, 0.746, 24.389], [10.155, 7.6, 18.543], [3.452, 9.866, 18.749], [7.76, 4.249, 24.338], [6.55, 7.716, 20.786], [6.38, 0.747, 22.86], [7.791, 2.504, 22.377], [7.611, 9.451, 20.316], [0.02, 5.998, 22.576], [10.202, 4.245, 24.391], [1.636, 0.826, 20.707], [1.134, 0.747, 22.867], [9.049, 5.994, 23.963], [8.995, 7.871, 20.116], [8.863, 4.261, 20.154], [6.383, 7.747, 22.859], [1.241, 7.717, 20.791], [2.237, 5.977, 20.184], [4.394, 2.016, 19.452], [6.462, 2.43, 14.909], [2.542, 2.493, 22.385], [7.693, 6.074, 20.195], [5.264, 2.497, 22.572], [8.287, 2.223, 20.245], [2.13, 2.164, 18.176], [5.891, 0.986, 17.126], [1.843, 6.2, 16.238], [5.856, 6.141, 16.289], [0.38, 9.411, 15.424], [7.124, 9.187, 18.392], [4.819, 9.258, 16.878], [8.993, 3.703, 16.629], [9.333, 9.146, 14.28], [9.924, 2.387, 18.818], [1.46, 10.0, 13.92], [3.691, 7.74, 20.054], [5.247, 4.549, 13.649], [2.015, 5.769, 14.395], [5.003, 1.397, 12.471], [0.703, 9.426, 18.909], [4.199, 3.739, 14.069], [6.708, 9.699, 16.682], [1.656, 8.099, 15.85], [4.125, 7.868, 18.205], [2.616, 3.259, 17.419], [1.813, 4.306, 17.107], [0.113, 6.214, 16.748], [4.823, 1.974, 14.273], [8.37, 0.711, 16.917], [5.738, 4.273, 12.391], [6.908, 10.082, 14.774]]}, "run_times": ["melt and quench of 2 cells with the learned potential PET-MAD, 64 runs (170 atoms): 2,084 to 5,626 s each on 4 vCPUs (AMD EPYC, Intel Xeon).", "r²SCAN relaxation, 126 runs (170 atoms): 123 to 1,141 s each on 16 vCPUs (AMD EPYC, Intel Xeon).", "HSE06 single point, 4 runs (170 atoms): 560 to 1,243 s each on 16 vCPUs (Intel Xeon)."]}